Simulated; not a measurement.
{"formula": "Rb3KPd2As2", "space_group": "Pm", "property": "Bader charges", "method": {"name": "r²SCAN+rVV10, with Bader's analysis of the density", "program": "our DFT code", "known_error": "In our tests on over 100 crystals, our DFT code's and VASP's mean charges of an element differed by 0.01 e in the median, and by about 0.3 e at most, in perchlorates, where our DFT code's match a calculation with all the electrons."}, "notes": ["A Bader charge is not an oxidation state: in a salt it's usually smaller, and in an alloy it also counts how the atoms share the space.", "Our own script averages the atoms' charges, and gives any maximum of the density on a bond between two like atoms of a non-metal or metalloid to those atoms.", "Electrons between the atoms, as in an electride, count as an atom's unless the density has a maximum there.", "The remaining notes are on the crystal's structure and ground state.", "r²SCAN+rVV10 can give a metal moments that are too large, or that the real one lacks, and can choose the wrong order."], "caution": "The crystal's structure or ground state is in some doubt; see the notes after the results.", "values": {"mean_charges_e": {"Rb": 0.71, "K": 0.75, "Pd": -0.46, "As": -0.98}, "mean_basin_volumes_Å3": {"Rb": 27.7, "K": 22.4, "Pd": 29.0, "As": 35.5}}, "structure": {"cell": {"a": 6.325, "b": 5.851, "c": 6.561, "beta": 104.84}, "sites": [["Rb", "1a", 0, 0, 0], ["Rb", "1a", 0.3481, 0, 0.6637], ["Rb", "1b", 0.0626, 0.5, 0.3512], ["K", "1b", 0.7142, 0.5, 0.6814], ["Pd", "2c", 0.5359, 0.2515, 0.176], ["As", "1a", 0.7715, 0, 0.4312], ["As", "1b", 0.2933, 0.5, 0.9222]], "relaxed_in": "r²SCAN+rVV10", "starting_structure": "a calculated one from the Open Quantum Materials Database"}, "ground_state": {"method": "r²SCAN+rVV10", "program": "our DFT code", "energy_above_hull_meV_per_atom": 2, "magnetic_order": "ferromagnetic", "kind_of_order_is_decided_in_this_method": false}, "notes_on_the_results": {"notes": ["The remaining notes are on the crystal's structure and ground state.", "The magnetic order is undecided, since a rougher run with opposed spins, which are slight within the atomic spheres, ended near or below parallel spins and wasn't followed up."]}, "run_times": {"this_property": ["Our DFT code, r²SCAN+rVV10 single point with Bader charges (8 atoms, 480 k-points, spin-polarised): 2.5 min on 16 vCPUs (Intel Xeon)."]}}